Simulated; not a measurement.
{"formula": "Pd8Pt2Te", "space_group": "C2/m", "property": "optical response and colour of a metal", "method": {"name": "r²SCAN", "program": "dft", "known_error": "In our tests on 21 metals, its reflectance near 633 nm missed the measured one by 4 percentage points in the median, but by 19 to 28 in copper, TiN and AuAl₂, and in an earlier test by 38 in VN."}, "notes": ["The spectrum is that of independent particles, without local fields or spin–orbit coupling. The free electrons' damping isn't calculated, but taken as 0.1 eV. The transitions between bands are smeared by 0.1 eV, and their lifetimes, which would smooth peaks and dips, are left out.", "A reflectance is a flat surface's at normal incidence, and the colour is that of its mirror reflection in daylight. They and ε are means over polarisations. The film is free-standing and has that mean ε, and the sunlight is AM1.5G. The sphere is far smaller than the wavelength, and a value for a range is a mean over photon energy.", "The lowest plasmon is taken as the first energy at which ε₁ rises through zero with an ε₂ under 2, or under 5 if that zero is sharp. The strongest peak of energy loss can lie far higher. Over 8 eV ε₁ often grazes zero, so the plasmon can be many eV wide, and another zero could have counted. Its energy hasn't been tested against measurement."], "values": {"unscreened_plasma_energy_of_free_electrons_eV": 3.27, "least_unscreened_plasma_energy_over_polarisations_eV": 2.99, "polarisation_of_plasmon_and_onset": "in the direction in which the crystal conducts best", "lowest_plasmon_eV": 22.03, "interband_onset_eV": null, "reflectance_percent": {"450 nm": 64, "550 nm": 69, "633 nm": 70, "650 nm": 70}, "permittivity_at_633_nm": {"ε1": -15, "ε2": 23}, "interband_ε2": {"0.5 eV": 159, "0.75 eV": 88, "1 eV": 57, "1.25 eV": 42, "1.5 eV": 31, "2 eV": 22, "3 eV": 10, "5 eV": 5.0}, "plasmonic_quality_−ε1/ε2_at_633_nm": 0.64, "colour_CIELAB": {"L*": 86, "a*": 0, "b*": 4, "C*": 4}, "sunlight_absorbed_by_an_opaque_piece_percent": 28, "daylight_through_a_10_nm_film_percent": 21, "width_of_hyperbolic_range_eV": 0.0, "absorption_of_a_small_sphere_in_water_um2_per_um3": {"400 to 700 nm": 15, "700 to 1350 nm": 3.2}, "mean_interband_ε2_from_800_to_2500_nm": 67}, "structure": {"cell": {"a": 14.297, "b": 3.991, "c": 6.15, "beta": 103.86}, "sites": [["Pd", "4i", 0.0914, 0, 0.4557], ["Pd", "4i", 0.1831, 0, 0.9066], ["Pd", "4i", 0.3616, 0, 0.8159], ["Pd", "4i", 0.4538, 0, 0.2732], ["Pt", "4i", 0.2726, 0, 0.3661], ["Te", "2a", 0, 0, 0]], "relaxed_in": "r²SCAN", "starting_structure": "a calculated one from the Alexandria database"}, "ground_state": {"method": "r²SCAN", "program": "dft", "energy_above_hull_meV_per_atom": 22, "magnetic_order": "none"}, "notes_on_the_results": {"notes": ["The free electrons' plasma energy is 3.27 eV (3.5 at 40° from c, 3.3 along b and 3.0 at 26° from a). The plasmon is given for light polarised in the direction in which the crystal conducts best. That polarisation's ε₁ first rises through zero at 6.81 eV, but with an ε₂ of 3.6 that is too damped to count as a plasmon. With such a loss a zero counts only if its width is under a fifth of its energy, and this one's width is more than that energy. The lowest zero that is sharp, or has little loss, is the plasmon at 22.03 eV.", "For light polarised in the direction in which the crystal conducts best, the ε₂ of the transitions between bands is already over 1 at 0.3 eV, the lowest energy that is looked at, so no onset is given. A clear window, in which it stays under 1 just above the plasmon, is looked for only where the plasmon lies under 5 eV.", "At 633 nm, depending on the polarisation, the reflectance runs from 68 to 71%, a contrast of 3 points.", "The absorption of a small sphere of it in water has no strong, clear peak between 0.5 and 5 eV, but rises to 93 μm² per μm³ by 5 eV. The sphere's plasmon needs ε₁ near −3.5 and a small ε₂.", "From 6.81 eV to 7.35 eV, ε₁ is negative for one polarisation and positive for another, and that is the widest of several such stretches. But to count as hyperbolic it has to be larger in size than ε₂ in both, and no such range is 0.05 eV wide. Within that stretch it comes nearest at 7.09 eV, where ε is −0.36 + 3.8i along b and 0.34 + 3.5i at 25° from c."]}, "run_times": {"this_property": ["r²SCAN single point with independent-particle optics (11 atoms, 405 k-points, 201 bands, k·p interpolation between the k-points): 1.8 min on 16 vCPUs (AMD EPYC)."]}}